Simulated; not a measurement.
{"formula": "TiSe", "space_group": "Pnma", "property": "a calculation that gave no result", "of": {"calculation": "a search for hops corrected by DFT", "settings": {"ion": "Se", "by": "vacancy", "directions": 1}}, "method": {"name": "a search for hops corrected by DFT, for the crystal as relaxed in r²SCAN", "program": "UPET 0.3.1, and the DFT code"}, "notes": ["The remaining notes are on the crystal's structure and ground state.", "A real form can lie above another if it is made at high pressure or temperature. DFT can also misrank two forms, as r²SCAN puts rutile above anatase, and hcp Co above bcc."], "caution": "Some of these results are doubtful; see the notes after them.", "structure": {"cell": {"a": 6.464, "b": 3.492, "c": 6.232}, "sites": [["Ti", "4c", 0.0057, 0.25, 0.192], ["Se", "4c", 0.217, 0.25, 0.5832]], "relaxed_in": "r²SCAN", "starting_structure": "a measured one from the Crystallography Open Database"}, "ground_state": {"method": "r²SCAN", "program": "dft", "energy_above_hull_meV_per_atom": 13, "magnetic_order": "antiferromagnetic"}, "notes_on_the_results": {"notes": ["Those differ slightly, which adds to the error of any difference between the runs, and can by itself fail a check.", "No barrier is given for Se by vacancies, since DFT didn't settle the saddle in 10 steps from the learned potential's structure. The search ran in the learned potential PET-OMat, in a supercell of 48 atoms that repeats every 9.0 Å, with the crystal's lattice held. The vacancy is neutral, since the crystal is a metal. Energies are counted from the vacancy's lowest form, and the potential's values, with the same correction for the cell's size, are in brackets. Those values and all of the potential's other figures below come from structures that the potential relaxed and DFT didn't. The hop calculated in r²SCAN is one of 3.49 Å along b, with its saddle at 2.25 eV (1.78). DFT's steps broke off before they had settled the saddle at 2.25 eV, so that energy is only the last step's, and is no result. The potential's own energies, on structures that it relaxed and DFT didn't, give 1.78 eV. Taken as they stand, DFT's give a path along b at 2.25 eV, which includes +0.03 eV for the cell's size, from structures that the potential relaxed and DFT didn't. That figure comes from a run that broke down, so it is no result. In the supercell the potential has 1.75 eV for the saddle that limits its own easiest path, and on the same structures, with no atom moved, a second potential, MACE-MPA-0, has 1.59 eV.", "The remaining notes are on the crystal's structure and ground state.", "The crystal lies 13 meV per atom above another structure of this formula, one built by analogy with a form of TiS, in space group P-6m2.", "DFT often gives a metal weak moments that the real one lacks, so this one's may not be real."]}, "run_times": {"this_calculation": ["The learned potential PET-OMat, relaxations and nudged elastic bands for a vacancy's hops, then single points of the smaller cell in MACE-MPA-0 (47 atoms, at least 5 paths, minima and saddles relaxed again with 287 atoms): 1.9 min on 16 vCPUs (Intel Xeon).", "The learned potential PET-OMat, finite-difference Hessian to precondition DFT's steps, 2 runs (47 atoms): 31 to 33 s each on 4 vCPUs (AMD EPYC).", "r²SCAN single point, with its SCF unconverged, 12 runs (47 atoms, 72 k-points, spin-polarised): 47 min to 2.0 h each on 16 vCPUs (AMD EPYC), summing to 16 h.", "r²SCAN single point, 12 runs (47 atoms, 72 k-points, spin-polarised): 28 min to 2.3 h each on 32 vCPUs, summing to 18 h.", "r²SCAN single point (47 atoms, 72 k-points, spin-polarised): 4.8 min on 16 vCPUs (AMD EPYC).", "Together these used 840 vCPU-hours."]}}